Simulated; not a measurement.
{"formula": "MgRh2P", "space_group": "Cmcm", "property": "Bader charges", "method": {"name": "r²SCAN, with Bader's analysis of the density", "program": "our DFT code", "known_error": "In our tests on over 100 crystals, our DFT code's and VASP's mean charges of an element differed by 0.01 e in the median, and by about 0.3 e at most, in perchlorates, where our DFT code's match a calculation with all the electrons."}, "notes": ["A Bader charge is not an oxidation state: in a salt it's usually smaller, and in an alloy it also counts how the atoms share the space.", "Our own script averages the atoms' charges, and gives any maximum of the density on a bond between two like atoms of a non-metal or metalloid to those atoms.", "Electrons between the atoms, as in an electride, count as an atom's unless the density has a maximum there."], "caution": "The crystal's structure or ground state is in some doubt; see the notes after the results.", "structure": {"cell": {"a": 3.069, "b": 10.698, "c": 6.929}, "sites": [["Mg", "4c", 0, 0.0262, 0.25], ["Rh", "8f", 0, 0.3583, 0.0415], ["P", "4c", 0, 0.7586, 0.25]], "relaxed_in": "r²SCAN", "starting_structure": "a calculated one from the Alexandria database"}, "values": {"mean_charges_e": {"Mg": 1.61, "Rh": -0.72, "P": -0.18}, "mean_basin_volumes_Å3": {"Mg": 5.4, "Rh": 18.9, "P": 13.6}}, "ground_state": {"method": "r²SCAN", "program": "our DFT code", "energy_above_hull_meV_per_atom": 43, "magnetic_order": "none"}, "notes_on_the_results": {"notes": ["The remaining notes are on the crystal's structure and ground state.", "The crystal lies 43 meV per atom above another structure of this formula, one from OQMD in space group Pnma."]}, "run_times": {"this_property": ["Our DFT code, r²SCAN single point with Bader charges (8 atoms, 864 k-points): 31 s on 4 vCPUs (AMD EPYC)."]}}